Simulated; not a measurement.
{"formula": "LuNi2Al3", "space_group": "P6/mmm", "property": "plasma frequency and Fermi velocity", "method": {"name": "r²SCAN", "program": "The DFT code and BoltzTraP2 26.3.1", "known_error": "In our tests on 28 metals, its plasma frequencies missed the measured ones by 13% in the median and were mostly too high, most of all in the magnets Fe and FeSn, at 1.7 and 2.6 times the measured."}, "notes": ["BoltzTraP2 interpolated the bands from 459 irreducible k-points. The sums over the Fermi surface are at 300 K, without spin–orbit coupling. The plasma frequency is Drude's, unscreened. All electrons are taken to have one mean free path λ, which isn't calculated. Correlations that make electrons heavier are left out."], "caution": "The crystal's structure or ground state is in some doubt; see the notes after the results.", "structure": {"cell": {"a": 8.862, "c": 4.031}, "sites": [["Lu", "1a", 0, 0, 0], ["Lu", "2d", "1/3", "2/3", 0.5], ["Ni", "6l", 0.1808, 0.3616, 0], ["Al", "3f", 0.5, 0, 0], ["Al", "6k", 0.2985, 0, 0.5]], "relaxed_in": "r²SCAN", "starting_structure": "a calculated one from the Materials Project"}, "values": {"plasma_frequency_eV": 4.14, "rms_fermi_velocity_1e5_m_per_s": 5.19, "resistivity_times_mean_free_path_1e-16_ohm_m2": 16.6, "lowest_plasma_frequency_eV": 3.75, "highest_plasma_frequency_eV": 4.82, "resistivity_times_mean_free_path_along_best_axis_1e-16_ohm_m2": 13.3, "resistivity_times_mean_free_path_along_worst_axis_1e-16_ohm_m2": 19.0}, "ground_state": {"method": "r²SCAN", "program": "dft", "energy_above_hull_meV_per_atom": 2, "magnetic_order": "none"}, "notes_on_the_results": {"notes": ["The plasma frequency is 3.75 eV in the ab plane and 4.82 along c, with a root mean square of 4.14. On their own k-mesh, these sums have 0.37 states per eV and atom at the Fermi level.", "The resistivity times λ is 19.0 × 10⁻¹⁶ Ω m² in the ab plane and 13.3 along c, with a harmonic mean of 16.6.", "The remaining notes are on the crystal's structure and ground state.", "Learned potentials relaxed some other structures of this formula and put them higher, and DFT didn't calculate them, so one may still be lower."]}, "run_times": {"this_property": ["r²SCAN single point with band energies, 7 runs (18 atoms, 250 k-points): from 10 s (bands at 42 k-points) to 38 s (bands at 320 k-points) on 16 vCPUs (AMD EPYC), summing to 2.9 min.", "BoltzTraP2, band interpolation and Boltzmann transport, 4 runs (18 atoms, 10 bands): from 6 s (42 irreducible k-points) to 11 s (459 irreducible k-points) on 4 vCPUs (AMD EPYC), summing to 31 s.", "Together these used 48 vCPU-minutes."]}}